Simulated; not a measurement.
{"formula": "LaY2In", "space_group": "I-4m2", "property": "a calculation that gave no result", "of": {"calculation": "magnetocrystalline anisotropy", "settings": {"functional": "r2SCAN", "self-consistent": false}}, "method": {"name": "magnetocrystalline anisotropy, for the crystal as relaxed in r²SCAN", "program": "dft"}, "caution": "The crystal's structure or ground state is in some doubt; see the notes after the results.", "structure": {"cell": {"a": 4.869, "c": 10.24}, "sites": [["La", "2a", 0, 0, 0], ["Y", "2b", 0, 0, 0.5], ["Y", "2c", 0, 0.5, 0.25], ["In", "2d", 0, 0.5, 0.75]], "relaxed_in": "r²SCAN", "starting_structure": "a calculated one from the Alexandria database"}, "ground_state": {"method": "r²SCAN", "program": "dft", "energy_above_hull_meV_per_atom": 72, "magnetic_order": "ferromagnetic", "kind_of_order_is_decided_in_this_method": false}, "notes_on_the_results": {"notes": ["The anisotropy is not settled, since the spins' response to spin–orbit coupling could not be solved.", "The remaining notes are on the crystal's structure and ground state.", "The magnetic order is undecided, since the lowest states are too close to rank with confidence. DFT often gives a metal weak moments that the real one lacks, so this one's may not be real."]}, "run_times": {"this_calculation": ["r²SCAN single point with force-theorem magnetic anisotropy, stopped by an error (4 atoms, 432 k-points, spin-polarised): 33 s on 16 vCPUs (Intel Xeon)."]}}